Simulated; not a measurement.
{"formula": "CaMn2O6", "space_group": "C2/m", "property": "Bader charges", "method": {"name": "r²SCAN+U (U = 1.7 eV on Mn), with Bader's analysis of the density", "program": "our DFT code", "known_error": "In our tests on over 100 crystals, our DFT code's and VASP's mean charges of an element differed by 0.01 e in the median, and by about 0.3 e at most, in perchlorates, where our DFT code's match a calculation with all the electrons."}, "notes": ["Sites are numbered by element in the order of the structure's list, and are given only where an element's atoms differ by 0.05 e or more.", "A Bader charge is not an oxidation state: in a salt it's usually smaller, and in an alloy it also counts how the atoms share the space.", "Our own script averages the atoms' charges, and gives any maximum of the density on a bond between two like atoms of a non-metal or metalloid to those atoms.", "The remaining notes are on the crystal's structure and ground state.", "In our tests on oxides, the gap in r²SCAN with a U missed measured ones by 0.5 eV on average, and was about as often too wide as too narrow.", "r²SCAN+U can choose the wrong magnetic order, or give one to a crystal that really has none."], "caution": "The crystal's structure or ground state is in some doubt; see the notes after the results.", "structure": {"cell": {"a": 4.717, "b": 8.885, "c": 5.057, "beta": 90.49}, "sites": [["Ca", "2a", 0, 0, 0], ["Mn", "4h", 0, 0.3445, 0.5], ["O", "4i", 0.387, 0, 0.7169], ["O", "8j", 0.1573, 0.1782, 0.315]], "relaxed_in": "r²SCAN+U (U = 1.7 eV on Mn)", "starting_structure": "a calculated one from the Open Quantum Materials Database"}, "values": {"mean_charges_e": {"Ca": 1.67, "Mn": 2.03, "O": -0.95}, "charges_of_unlike_sites_e": {"O1": -1.06, "O2": -0.9}, "mean_basin_volumes_Å3": {"Ca": 12.1, "Mn": 6.5, "O": 13.5}}, "ground_state": {"method": "r²SCAN+U", "program": "our DFT code", "energy_above_hull_meV_per_atom": 176, "magnetic_order": "antiferromagnetic", "kind_of_order_is_decided_in_this_method": false}, "notes_on_the_results": {"notes": ["The remaining notes are on the crystal's structure and ground state.", "The crystal's relaxation began in space group P-31m with 9 atoms in the primitive cell, and didn't keep that symmetry.", "The magnetic order is undecided, since the states that were compared may fill their orbitals differently.", "Against the structure on which the magnetic orders were first compared, the lowest one's relaxation strains the crystal by up to 4.7% and shifts atoms by up to 0.19 Å."]}, "run_times": {"this_property": ["Our DFT code, r²SCAN+U single point with Bader charges (18 atoms, 180 k-points, spin-polarised): 26 s on 16 vCPUs (AMD EPYC)."]}}